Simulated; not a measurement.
{"formula": "AlVO4", "space_group": "I-4", "property": "large polarons", "method": {"name": "r²SCAN, by Fröhlich's model and Feynman's solution of it, from the band masses, the Born charges and the vibrations at Γ", "program": "dft", "known_error": "In our tests on six simple semiconductors and halides, the electrons' coupling lay within 20% of the value that follows from measurements in five (listed by Devreese, arXiv:cond-mat/0004497) and was half of it in CuCl (whose measured phonon we took from memory), and holes, edges of d or f bands and compounds of Pb, Bi or Po weren't tested."}, "notes": ["Masses are in electron masses, at the polar phonons' energy from each band edge, and α is the Fröhlich coupling. The model leaves out short-range forces, which can trap a carrier whatever its α.", "Here k is in the reciprocal vectors of the cell that is given.", "The remaining notes are on the crystal's structure and ground state.", "In our tests on thirteen oxides of pentavalent V, the gap in r²SCAN was from 13% narrower than the measured one to 30% wider, and more often wider."], "caution": "The crystal's structure or ground state is in some doubt; see the notes after the results.", "values": {"electron_frohlich_coupling": null, "electron_polaron_binding_meV": null, "electron_polaron_mass_m_e": null, "hole_frohlich_coupling": null, "hole_polaron_binding_meV": null, "hole_polaron_mass_m_e": null, "mean_longitudinal_polar_phonon_meV": 87}, "structure": {"cell": {"a": 5.547, "c": 7.937}, "sites": [["Al", "2a", 0, 0, 0], ["V", "2c", 0, 0.5, 0.25], ["O", "8g", 0.0439, 0.2536, 0.1267]], "relaxed_in": "r²SCAN", "starting_structure": "a calculated one from the Alexandria database"}, "ground_state": {"method": "r²SCAN", "program": "dft", "energy_above_hull_meV_per_atom": 40, "magnetic_order": "none"}, "notes_on_the_results": {"notes": ["ε∞ is 2.47 and ε₀ is 4.45, and 1/ε∞ − 1/ε₀, as a mean over directions, is 0.179. The longitudinal polar modes that screen most lie between 48 and 133 meV.", "Electrons, at the zone-boundary point k = (0, 0, 1): the conductivity mass is 4.1, and α uses ⟨√m⟩² = 4.2. Summed over the polar modes, α is 4.93, and with a mean phonon of 87 meV the length √(ħ/2mω) is 3.2 Å. The polaron is bound by 460 meV, and its mass is 16. So heavy a carrier, with so short a length, may really be a small polaron, which this model doesn't describe. None of these numbers for the electrons counts as a value, since in r²SCAN another valley at a point near k = (0.5, 0.39, 0), or a flat stretch of the band, lies within 0.05 eV of their edge, and the model leaves that out.", "Holes, at Γ: the conductivity mass is 2.7, and α uses ⟨√m⟩² = 3.7, over 2 bands. Summed over the polar modes, α is 4.66, and with a mean phonon of 87 meV the length √(ħ/2mω) is 3.4 Å. The polaron is bound by 433 meV, and its mass is 9.1. The bands' mixing, which is left out, would make the polaron heavier. By direction and band, the masses run from about 1.8 to 19 or more, so one mass stands for them only roughly. So heavy a carrier, with so short a length, may really be a small polaron, which this model doesn't describe. None of these numbers for the holes counts as a value, since in r²SCAN another valley at the zone-boundary point k = (0.5, 0, 0.5), or a flat stretch of the band, lies within 0.05 eV of their edge, and the model leaves that out.", "The remaining notes are on the crystal's structure and ground state.", "The crystal lies 40 meV per atom above another structure of this formula, one from the Materials Project in space group P-1."]}, "run_times": {"this_property": ["r²SCAN DFPT Γ-point phonons, permittivity and Born charges with their ground state (6 atoms, 4×4×4 k-mesh, further k-points of its own for the field's response): 26 s on 4 vCPUs (Intel Xeon).", "r²SCAN single point with band energies, 8 runs (6 atoms, 4×4×4 k-mesh): from 5 s (bands at 7 k-points) to 10 s (bands at 49 k-points) on 4 vCPUs (Intel Xeon), summing to 57 s.", "Together these used 5.5 vCPU-minutes."]}}